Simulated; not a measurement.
{"formula": "Pr3Fe5O12", "space_group": "Ia-3d", "property": "magnetic ground state among collinear orders", "method": {"name": "r²SCAN+U (U = 2.5 eV on Fe)", "program": "our DFT code", "known_error": "On oxides and halides with a U in our tests, it told rightly whether a magnet has a net moment or is an antiferromagnet in 158 of 184, missed measured ordered moments by 0.3 μB on average, and gave an order to 10 of 11 that really have none. Its competing phases and elements may have used any of our builds. Put on one zero, their energies agreed within 0.13 meV per atom in nine of ten, but about one magnetic run in fifty ended in another state."}, "notes": ["The moments are spins alone, and a site's is that within a sphere whose radius is about 0.4 of its atom's shortest bond.", "A label such as Fe1 counts that element's sites, in the structure's order.", "Pr is calculated as trivalent, with its 4f electrons held in the core, so their moment and levels are left out. Its PAW file is pslibrary's, regenerated with an added f projector that was set by agreement with VASP.", "Pr's filled 4f level can really lie above the anions' bands, and narrow the gap greatly.", "In our tests on oxides, the gap in r²SCAN with a U missed measured ones by 0.5 eV on average, and was about as often too wide as too narrow."], "caution": "Some of these results are doubtful; see the notes after them.", "structure": {"cell": {"a": 12.702}, "sites": [["Pr", "24c", 0.125, 0, 0.25], ["Fe", "16a", 0, 0, 0], ["Fe", "24d", 0.375, 0, 0.25], ["O", "96h", 0.0302, 0.0524, 0.6487]], "relaxed_in": "r²SCAN+U (U = 2.5 eV on Fe)", "starting_structure": "a measured one from the Crystallography Open Database"}, "values": {"magnetic_order_without_4f_moments": "ferrimagnetic", "kind_of_order_is_decided_in_this_method": true, "net_moment_without_4f_moments_μB_per_formula_unit": 5.0, "magnetisation_without_4f_moments_T": 0.23, "site_moments_without_4f_moments_μB": {"Fe1": -3.99, "Fe2": 3.73, "O": 0.07}, "list_of_orders": [{"order": "the ground state's order (spins opposed in all of the Fe1–Fe2 pairs at 3.56 Å, none of the Fe2–Fe2 pairs at 3.90 Å and none of the Fe1–Fe1 pairs at 5.52 Å)", "energy_meV_per_magnetic_atom": -187}, {"order": "spins opposed in 5/6 of the Fe1–Fe2 pairs at 3.56 Å, 1/4 of the Fe2–Fe2 pairs at 3.90 Å and 1/4 of the Fe1–Fe1 pairs at 5.52 Å", "energy_meV_per_magnetic_atom": -162}, {"order": "spins opposed in 3/4 of the Fe1–Fe2 pairs at 3.56 Å, half of the Fe2–Fe2 pairs at 3.90 Å and 5/8 of the Fe1–Fe1 pairs at 5.52 Å", "energy_meV_per_magnetic_atom": -151}, {"order": "parallel spins", "energy_meV_per_magnetic_atom": 0}]}, "ground_state": {"method": "r²SCAN+U", "program": "our DFT code", "energy_above_hull_meV_per_atom": 9}, "notes_on_the_results": {"notes": ["By their coarse meshes of k-points, the list's energies can be several meV off.", "Spins are opposed in all of the Fe1–Fe2 pairs at 3.55 Å and in none of the Fe2–Fe2 pairs at 3.89 Å.", "This is the lowest state found from 76 collinear starts. The list's distances and energies, per Fe, are from rougher runs with fewer k-points, on the structure relaxed from parallel spins. With the two compared states relaxed and with the full k-points, this state lies 193 meV per Fe below parallel spins. The list leaves out further states, from −150 up."]}}